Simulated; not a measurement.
{"formula": "SrMgPdCu", "space_group": "R3m", "property": "plasma frequency and Fermi velocity", "method": {"name": "r²SCAN", "program": "The DFT code and BoltzTraP2 26.3.1", "known_error": "In our tests on 28 metals, its plasma frequencies missed the measured ones by 13% in the median and were mostly too high, most of all in the magnets Fe and FeSn, at 1.7 and 2.6 times the measured."}, "notes": ["BoltzTraP2 interpolated the bands from 550 irreducible k-points. The sums over the Fermi surface are at 300 K, without spin–orbit coupling. The plasma frequency is Drude's, unscreened. All electrons are taken to have one mean free path λ, which isn't calculated. Correlations that make electrons heavier are left out."], "structure": {"cell": {"a": 4.501, "c": 15.871}, "sites": [["Sr", "3a", 0, 0, 0], ["Mg", "3a", 0, 0, 0.4969], ["Pd", "3a", 0, 0, 0.8062], ["Cu", "3a", 0, 0, 0.1922]], "relaxed_in": "r²SCAN", "starting_structure": "a calculated one from the Alexandria database"}, "values": {"plasma_frequency_eV": 5.08, "rms_fermi_velocity_1e5_m_per_s": 7.71, "resistivity_times_mean_free_path_1e-16_ohm_m2": 15.5, "lowest_plasma_frequency_eV": 3.83, "highest_plasma_frequency_eV": 5.6, "resistivity_times_mean_free_path_along_best_axis_1e-16_ohm_m2": 13.6, "resistivity_times_mean_free_path_along_worst_axis_1e-16_ohm_m2": 21.6}, "ground_state": {"method": "r²SCAN", "program": "dft", "energy_above_hull_meV_per_atom": 51, "magnetic_order": "none"}, "notes_on_the_results": {"notes": ["The plasma frequency is 5.60 eV in the ab plane and 3.83 along c, with a root mean square of 5.08. On their own k-mesh, these sums have 0.39 states per eV and atom at the Fermi level.", "The resistivity times λ is 13.6 × 10⁻¹⁶ Ω m² in the ab plane and 21.6 along c, with a harmonic mean of 15.5."]}, "run_times": {"this_property": ["r²SCAN single point with band energies, 5 runs (4 atoms, 675 k-points): from 13 s (bands at 80 k-points) to 32 s (bands at 320 k-points) on 4 vCPUs (AMD EPYC), summing to 1.9 min.", "BoltzTraP2, band interpolation and Boltzmann transport, 3 runs (4 atoms, 3 bands): from 8 s (264 irreducible k-points) to 12 s (550 irreducible k-points) on 4 vCPUs (AMD EPYC), summing to 29 s.", "Together these used 9.3 vCPU-minutes."]}}